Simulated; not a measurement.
{"series": "Single impacts of Ar on bare W(110), after adding 7.1 Cl per nm², along the normal, aimed at point 1 of an evenly scattered sequence", "what_changes": "the impact's energy", "about": "These values are gathered from the members' own records, and the series may have further members that aren't given here. A pair of members is compared in the methods that have both. The methods disagree on it if two put it in opposite orders, each by more than any stated margin, and it's otherwise too close to tell if one is within that margin. Signs are counted likewise. A percentage is null where the mean size is within the margin. Agreement between methods doesn't show that they're right.", "quantities": [{"quantity": "the share of its energy that the projectile takes away, in %", "methods_and_checks": ["Each value is from one trajectory of a neutral atom into a slab at rest, by Born–Oppenheimer dynamics in VASP in the functional that is named. It hasn't been checked against measurements. The periodic cells are small, which can change what leaves and the damage. Such cells were tested against much larger ones with Ar, on a learned potential. Where either cell lost an atom off its top, both lost as many in about 70%. The counts of broken bonds differed by 28% of their mean. Bonds are judged by distance."], "members": [{"member": "25 eV", "note": "In r²SCAN: The Ar is reflected, and keeps 6.21 eV (24.8% of its energy). Nothing else leaves within 253 fs. Once relaxed, atoms of the slab that have moved by over 1 Å: 6 Cl (the deepest began 1.9 Å above the host's top). The furthest move is 2.32 Å. Bonds between its remaining atoms that are broken: 8 W–Cl. New ones: 7 W–Cl (2.46 to 2.74 Å).", "r²SCAN": 24.8}, {"member": "50 eV", "note": "In r²SCAN: The Ar is reflected, and keeps 18.67 eV (37.3% of its energy). Nothing else leaves within 564 fs. Its own record lists a doubt.", "r²SCAN": 37.3}]}, {"quantity": "the projectile's greatest depth beneath the host's highest atom, in Å", "methods_and_checks": ["Each value is from one trajectory of a neutral atom into a slab at rest, by Born–Oppenheimer dynamics in VASP in the functional that is named. It hasn't been checked against measurements."], "members": [{"member": "25 eV", "r²SCAN": -1.4}, {"member": "50 eV", "note": "Its own record lists a doubt.", "r²SCAN": -1.11}]}, {"quantity": "the greatest kinetic energy of any of the slab's atoms, in eV", "methods_and_checks": ["Each value is from one trajectory of a neutral atom into a slab at rest, by Born–Oppenheimer dynamics in VASP in the functional that is named. It hasn't been checked against measurements."], "members": [{"member": "25 eV", "r²SCAN": 5.05}, {"member": "50 eV", "note": "Its own record lists a doubt.", "r²SCAN": 10.34}]}, {"quantity": "the potential energy at the step with the greatest force on the projectile, in eV", "methods_and_checks": ["Single points in VASP on structures from one r²SCAN trajectory for each member, counted from the slab at rest and the projectile far away. All the methods share those structures, and what an impact leaves is partly chance, so their agreement doesn't make a jump between members a trend. No such energy has been checked against a measurement."], "members": [{"member": "25 eV", "r²SCAN": 12.19, "r²SCAN+rVV10": 11.93, "PBEsol": 11.07, "RPBE": 13.11}, {"member": "50 eV", "note": "Its own record lists a doubt.", "r²SCAN": 25.05, "r²SCAN+rVV10": 24.79, "PBEsol": 23.66, "RPBE": 25.97}], "agreement": {"margin": 0.2, "all methods": {"on_each_member's_sign": {"agree": 2, "disagree": 0}, "on_each_pair's_order": {"agree": 1, "disagree": 0}}, "r²SCAN+rVV10 against r²SCAN": {"on_each_member's_sign": {"agree": 2, "disagree": 0}, "on_each_pair's_order": {"agree": 1, "disagree": 0}, "mean_difference": -0.26, "mean_absolute_difference_as_percent_of_the_mean_size": 1.4, "mean_absolute_difference_in_changes_between_members_as_percent_of_their_mean_size": 0.0}, "PBEsol against r²SCAN": {"on_each_member's_sign": {"agree": 2, "disagree": 0}, "on_each_pair's_order": {"agree": 1, "disagree": 0}, "mean_difference": -1.25, "mean_absolute_difference_as_percent_of_the_mean_size": 6.7, "mean_absolute_difference_in_changes_between_members_as_percent_of_their_mean_size": 2.1}, "RPBE against r²SCAN": {"on_each_member's_sign": {"agree": 2, "disagree": 0}, "on_each_pair's_order": {"agree": 1, "disagree": 0}, "mean_difference": 0.92, "mean_absolute_difference_as_percent_of_the_mean_size": 4.9, "mean_absolute_difference_in_changes_between_members_as_percent_of_their_mean_size": 0.0}}}]}